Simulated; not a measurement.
{"formula": "C32H24N2O2", "space_group": "C2", "property": "Bader charges", "method": {"name": "r²SCAN+rVV10, with Bader's analysis of the density", "program": "our DFT code", "known_error": "In our tests on over 100 crystals, our DFT code's and VASP's mean charges of an element differed by 0.01 e in the median, and by about 0.3 e at most, in perchlorates, where our DFT code's match a calculation with all the electrons."}, "notes": ["Sites are numbered by element in the order of the structure's list, and are given only where an element's atoms differ by 0.05 e or more.", "A Bader charge is not an oxidation state: in a salt it's usually smaller, and in an alloy it also counts how the atoms share the space.", "Our own script averages the atoms' charges, and gives any maximum of the density on a bond between two like atoms of a non-metal or metalloid to those atoms.", "The remaining notes are on the crystal's structure and ground state.", "In a crystal of molecules, the gap in r²SCAN+rVV10 was typically 35 to 45% narrower than by G₀W₀ in our tests."], "values": {"mean_charges_e": {"C": 0.11, "H": 0.06, "O": -1.16, "N": -1.32}, "charges_of_unlike_sites_e": {"C1": 1.01, "C2": 0.36, "C3": 0.37, "C4": 0.42, "C5": -0.02, "C6": -0.04, "C7": -0.03, "C8": -0.02, "C9": -0.05, "C10": -0.05, "C11": -0.05, "C12": -0.04, "C13": -0.04, "C14": -0.05, "C15": -0.03, "C16": -0.04, "H1": 0.05, "H2": 0.1, "H3": 0.06, "H4": 0.11, "H5": 0.03, "H6": 0.05, "H7": 0.05, "H8": 0.06, "H9": 0.06, "H10": 0.07, "H11": 0.04, "H12": 0.07}, "mean_basin_volumes_Å3": {"C": 10.6, "H": 6.7, "O": 18.7, "N": 10.4}}, "structure": {"cell": {"a": 20.55, "b": 4.755, "c": 14.272, "beta": 123.76}, "sites": [["C", "4c", 0.0162, 0.011, 0.4629], ["C", "4c", 0.0293, 0.9007, 0.2604], ["C", "4c", 0.0297, 0.1494, 0.6449], ["C", "4c", 0.0701, 0.2805, 0.8191], ["C", "4c", 0.0841, 0.3016, 0.9264], ["C", "4c", 0.0851, 0.359, 0.6747], ["C", "4c", 0.1019, 0.0288, 0.2762], ["C", "4c", 0.1106, 0.4486, 0.7845], ["C", "4c", 0.1285, 0.93, 0.2114], ["C", "4c", 0.1382, 0.5, 0.9983], ["C", "4c", 0.1448, 0.2348, 0.3574], ["C", "4c", 0.1632, 0.6546, 0.8586], ["C", "4c", 0.1763, 0.6775, 0.9642], ["C", "4c", 0.1978, 0.0312, 0.2286], ["C", "4c", 0.2138, 0.3381, 0.3739], ["C", "4c", 0.2407, 0.2357, 0.31], ["H", "4c", 0.0055, 0.7982, 0.8218], ["H", "4c", 0.0454, 0.7414, 0.3246], ["H", "4c", 0.0545, 0.1677, 0.953], ["H", "4c", 0.1025, 0.4421, 0.6213], ["H", "4c", 0.0949, 0.7694, 0.1483], ["H", "4c", 0.1249, 0.3131, 0.4088], ["H", "4c", 0.152, 0.5175, 0.0832], ["H", "4c", 0.1931, 0.7927, 0.8337], ["H", "4c", 0.2174, 0.8334, 0.0222], ["H", "4c", 0.205, 0.816, 0.6751], ["H", "4c", 0.2183, 0.9511, 0.1782], ["H", "4c", 0.2469, 0.4978, 0.4373], ["O", "4c", 0.0758, 0.8728, 0.4968], ["N", "4c", 0.0204, 0.1052, 0.7327]], "relaxed_in": "r²SCAN+rVV10", "starting_structure": "a measured one from the Crystallography Open Database"}, "ground_state": {"method": "r²SCAN+rVV10", "program": "our DFT code", "energy_above_hull_meV_per_atom": 196, "magnetic_order": "none"}, "notes_on_the_results": {"notes": ["The basins leave out 4% of the cell, where the density is under 0.001 electrons per bohr³.", "The remaining notes are on the crystal's structure and ground state.", "Its volume ends 6% smaller than in the measured structure from which it began. The calculation leaves out thermal and zero-point expansion."]}, "run_times": {"this_property": ["Our DFT code, r²SCAN+rVV10 single point with Bader charges (60 atoms, 81 k-points): 43 s on 16 vCPUs (AMD EPYC)."]}}